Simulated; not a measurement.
{"film": "amorphous In–Ga–Zn oxide (In:Ga:Zn = 5:1:3)", "defect": "one added H", "series": "Added H atoms in amorphous In–Ga–Zn oxide (In:Ga:Zn = 5:1:3), from site to site", "method": "Plane-wave PAW DFT in our DFT code, at the one k-point (¼, ¼, ¼) and at the film's own fixed lattice. r²SCAN found the structures, with the middle of a smooth cutoff at 330 eV in the searches and then at 540 eV. HSE06, DD-PBE0 and HISS are single points at those structures, at 510 eV. DD-PBE0 has 1/ε∞ = 0.255 of exact exchange, by the film's calculated ε∞, and HISS is a double range-separated hybrid. An even number of electrons was relaxed without spin, and then tested for a lower magnetic state in r²SCAN, but in the hybrids only at saddles with a narrow gap. \"HSE06, relaxed\" is no single point, but has each structure converged again in HSE06. At each charge DFT relaxed starting structures about the site, and for a full shell that stayed there a learned potential proposed more. The lowest form at the site was taken, which needn't be the lowest in the cell. Where hops were searched, it then settled, step by step, into any lower minimum that it reaches with its electrons kept, either over less than 0.2 eV or, if that minimum is no hop away, by a way no higher than its lowest hop. Values are for the settled form unless they say otherwise. H was searched throughout one sphere, of radius 3.5 Å about an O, so its forms lie at different places. At +1 it's a hydroxyl. At −1 it was searched as H⁻ on metal, and separately as a hydroxyl beside two electrons that metals trap within 4.2 Å of the H, and a level takes the lower of those in each method unless it says otherwise. That second search mostly began by drawing two metals together as the O between them made way. It had no learned potential, hops or settling, so how fast its form arises is unknown, and charge 0 wasn't started from it. A formation energy has the Fermi level at the conduction edge, counts O from ½O₂ and H from ½H₂ at rest, and has Kumagai and Oba's correction for a charge's images. A level (q/q′) is the Fermi level at which those charges tie. Levels are counted from the same method's conduction edge in the perfect cell, with its atoms at rest, so a negative one is in the gap and a positive one in the band. That edge is at Γ, from a 2×2×2 mesh. Electrons that spread over more than a quarter of the atoms are the band's, and give no value. Atoms' shares and charges, lengths and harmonic wavenumbers are r²SCAN's. A free energy adds the ideal gas and three modes for each atom that comes or goes, and no other change in the film's vibrations or edges. To see whether the glass itself had relaxed, each full shell's form was undone, with any missing O put back in the best of up to 25 holes. A form one hop away wasn't, and may include such a gain. It's the end of one of the lowest few hops, and others may end lower. In, Ga and Zn count as bonded to O within 2.65, 2.35 and 2.5 Å, and to H within 2.45, 2.2 and 2.25. A bond to O is broken or made if it passes that by 0.15 Å on both sides. Coordinates are in Å from the O, the vacant site, the H or the middle of two H.", "film's_making": "The film is modelled by 6 cubic, periodic and stoichiometric cells of 168 atoms, with no surface and no hydrogen of their own. A learned potential cooled each from a melt, at 10 K/ps from 1,900 to 700 K, at no pressure. 2 more of this film's cells were dropped for beginning to crystallise. r²SCAN relaxed the cells to zero pressure, though a cube keeps a shear stress of about 1 GPa, and aged them: it put a vacancy (neutral, and +2) or a proton at each O, or a hydride beside each metal atom, relaxed, undid that and relaxed again, and kept any form that was over 0.04 eV lower with no O–O or metal–metal bond. A wider search can still find lower ones. A sputtered or ALD film isn't made so, and its structure may differ.", "known_errors": "At 34 sites r²SCAN's search was repeated with twice the effort and another seed. Of their 60 forms, 49 kept their energy within 0.05 eV. Seven came out lower, by up to 0.4 eV (about 30% of r²SCAN's gap), and four higher, by up to 0.75. Forms in five compositions were relaxed again in cells eight times as large, in r²SCAN at the lower cutoff and with no new search. Some bare vacancies then gave their electrons to the band, and fell by 0.4 to 1.5 eV (30% of r²SCAN's gap or more), so the small cell can hold forms that a film wouldn't. They were all three neutral ones whose filled level lay within 0.3 eV of the conduction edge, three of 13 from there to 0.7, and seven of nine at +1 within 0.6, but none of 13 deeper forms. With electrons kept at the defect, 39 levels moved by 0.05 eV (root mean square; 4% of that gap), and 81 formation energies by 0.06, but 20 others, in which more than five atoms move over 0.5 Å, by 0.18 (15%). At the same structures, 16 r²SCAN levels differed in VASP by 0.04 eV, and 40 formation energies by 0.07 (root mean squares; 3 and 5% of the gap). From each method's conduction edge, 29 levels lay on average 0.57 eV higher in r²SCAN than in the RPA with G₀W₀'s edge, and 0.40 higher in HSE06 (19 and 14% of G₀W₀'s gap). DD-PBE0's and HISS's differed from the RPA's by 2 and 5% of it (root mean squares), though their gaps are 17% wider. Those tests were made before the hydroxyl was searched at −1. With about twice the starts its energy stayed within 0.05 eV at 17 of 24 sites, fell at six, by up to 0.3 eV (about 25% of r²SCAN's gap), and rose at one, by 0.4. A site then also starts from the whole cell's other minima, which lowered about one in eight, by a median of 0.3 eV and up to 1.2. Others may be missed by as much. In cells eight times as large, 20 forms with two electrons trapped beside one H were relaxed again too. Five of the nine whose filled level lay over r²SCAN's conduction edge or within 0.3 eV of it gave them to the band, but none of 11 deeper ones. With their electrons kept, their levels moved by 0.05 eV (root mean square; 3% of r²SCAN's gap). With the hydroxyl, 13 r²SCAN levels differed in VASP by 0.02 eV (2% of the gap), and 11 lay on average 0.57 eV over the RPA's, HSE06's 0.36 over, DD-PBE0's 0.04 under and HISS's 0.06 over (19, 12, 1 and 2% of G₀W₀'s gap). The correction for images puts its whole charge at the H, which by a model of two point charges lowers its level by about 0.02 eV.", "lab_check": "We found no measured thermodynamic level or formation energy of this defect in an amorphous film, so those and their trends with composition are unchecked. r²SCAN and HSE06 make H a shallow donor in crystalline ZnO, In₂O₃ and β-Ga₂O₃, as H or muonium is observed to be, while DD-PBE0 and HISS put its (+1/−1) level 0.3 eV under β-Ga₂O₃'s conduction edge. In dense amorphous InGaZnO₄ each method makes the lowest H⁺ stabler than the lowest H⁻ up to the conduction edge, in all eight cells, and in HSE06 no neutral atom was stable at any of 58 sites, as measured carriers and muons imply. A hydroxyl beside two trapped electrons, which was searched after that check, is stabler than the cell's lowest H⁺ at the edge in one of them in DD-PBE0 and HISS, and in none in r²SCAN or HSE06. With no bar set, H⁻'s filled level there (at the 50 or so sites where it stood out from the valence band) was on average 27% shallower in HSE06 than a measured state that grows with H but may be OH's, and 3 to 6% deeper in HISS and DD-PBE0. Five of hydrogen's harmonic wavenumbers in crystalline ZnO and In₂O₃ were 5.3% from measured ones in r²SCAN (root mean square, with the stretches' anharmonicity taken out), which just misses our bar of 5%. HSE06's gap of amorphous InGaZnO₄ is 21% under measured ones, and DD-PBE0's and HISS's are 8 to 9% over.", "cell": {"atoms": "In40 Ga8 Zn24 O96", "side_Å": 12.97, "film's_density_g/cm³": 6.31}, "site": "cell 2, site 94, an O that was chosen at random, apart from its cell's others", "cell's_gap_eV": {"r²SCAN": 1.18, "HSE06": 2.23, "DD-PBE0": 2.97, "HISS": 3.12, "HSE06, relaxed": 2.28}, "calculated_static_permittivity_in_the_correction": 14.3, "charges": [{"charge": "+1", "starting_structures": "58, of which 5 went to another place or bonding", "hydrogen_is": "a hydroxyl", "hydrogen": [{"nearest_O_Å": 1.002, "next_O_Å": 1.69, "between_those_O_Å": 2.67, "nearest_O's_metals": "In at 2.09 Å (6 O), In at 2.15 Å (6 O)", "Bader_charge_e": 0.62}], "from_the_chosen_site_Å": 1.92, "film's_change": {"furthest_move": "O by 0.96 Å", "move_over_0.5_Å": "1 O", "bonds_broken": "2 In–O and 1 Zn–O"}, "atoms_within_3.5_Å_xyz": "H 0.00 0.00 0.00; O -0.97 -0.26 0.08; O 1.54 0.47 -0.50; In -0.92 -2.34 0.27; In -1.83 0.96 -1.47; O 1.26 -2.23 0.68; O -0.94 2.71 -0.49; In 2.46 1.07 1.32; In 1.10 2.35 -1.55; In 2.66 -1.25 -0.81; O -0.11 1.16 -2.83; O 1.18 0.30 2.84", "H's_wavenumbers_cm⁻¹": [2996, 1242, 889], "formation_energy_eV": {"r²SCAN": -1.5, "HSE06": -1.43, "DD-PBE0": -1.12, "HISS": -1.18, "HSE06, relaxed": -1.39}, "of_which_the_images'_correction_in_r²SCAN_eV": 0.08}, {"charge": "0", "searched_without": "any start from the hydroxyl beside trapped electrons, which with one electron may be a form too, and the lowest", "starting_structures": "2, of which 2 gave electrons to the conduction band", "no_form": "r²SCAN found none here, and the hybrids weren't tried."}, {"charge": "−1", "searched_as": "H⁻ on metal", "starting_structures": "45, of which 17 gave electrons to the conduction band and 3 went to another place or bonding", "hydrogen_is": "H on metal", "hydrogen": [{"nearest_O_Å": 2.579, "its_metals": "Zn at 1.71 Å (3 O), In at 1.90 Å (5 O)", "Bader_charge_e": -0.43}], "from_the_chosen_site_Å": 3.0, "film's_change": {"furthest_move": "In by 1.55 Å", "move_over_0.5_Å": "2 In, 3 Zn and 6 O", "bonds_broken": "4 In–O and 5 Zn–O", "bonds_made": "4 In–O and 4 Zn–O"}, "atoms_within_3.5_Å_xyz": "H 0.00 0.00 0.00; Zn 1.05 1.35 -0.10; In -1.73 -0.10 -0.80; O -1.90 1.21 1.26; O -0.40 0.52 -2.55; O 1.75 1.11 1.68; In 1.15 -0.66 2.57; O 2.57 0.84 -1.21; O 2.04 -1.96 1.16; O -0.89 -2.50 -1.59; Zn -1.95 -0.42 2.41; O -2.72 -1.54 0.37; O -0.69 -1.95 2.40; O 0.47 3.04 -0.96; In 3.25 -1.13 -0.35", "H's_wavenumbers_cm⁻¹": [1418, 920, 709], "highest_filled_Kohn–Sham_level_with_over_8%_on_H,_where_near_or_over_the_valence_edge_eV": {"r²SCAN": -0.96, "HSE06": -1.88, "DD-PBE0": -2.61, "HISS": -2.7, "HSE06, relaxed": -1.93}, "formation_energy_eV": {"r²SCAN": 1.46, "HSE06": 1.35, "DD-PBE0": 1.03, "HISS": 1.08, "HSE06, relaxed": 1.33}, "of_which_the_images'_correction_in_r²SCAN_eV": 0.05, "a_lower_form_one_hop_away": {"hop": "H moves among the metals", "barrier_in_r²SCAN_eV": 0.6, "formation_energy_eV": {"r²SCAN": 0.49, "HSE06": 0.37, "DD-PBE0": 0.04, "HISS": -0.07, "HSE06, relaxed": 0.34}}}, {"charge": "−1", "searched_as": "a hydroxyl beside two trapped electrons", "starting_structures": "101, of which 66 gave electrons to the conduction band, 2 went to another place or bonding and 2 trapped their charge elsewhere in the film", "hydrogen_is": "a hydroxyl", "hydrogen": [{"nearest_O_Å": 0.975, "next_O_Å": 2.15, "between_those_O_Å": 2.95, "nearest_O's_metals": "Zn at 2.02 Å (4 O), In at 2.30 Å (5 O), In at 2.55 Å (6 O)", "Bader_charge_e": 0.59}], "trapped_electrons": {"of_the_highest_filled_level": "In with 4 O has 20% (and gains 0.65 e), In with 5 O has 11% (and gains 0.32 e)", "closest_of_those_metals": "In–In at 2.75 Å, against 3.51 in the perfect film"}, "from_the_chosen_site_Å": 2.05, "film's_change": {"furthest_move": "O by 3.24 Å", "move_over_0.5_Å": "9 O, 4 Zn and 2 In", "bonds_broken": "8 In–O and 3 Zn–O", "bonds_made": "8 In–O and 4 Zn–O"}, "atoms_within_3.5_Å_xyz": "H 0.00 0.00 0.00; O -0.25 0.75 0.57; O -0.96 -1.57 -1.11; Zn 0.99 2.34 0.32; In -2.35 1.16 -0.26; O 1.91 -1.04 1.60; O -0.23 1.49 -2.27; O 2.30 -0.67 -1.69; Zn -1.62 -2.02 1.42; In 0.83 0.30 2.82; O -2.90 -0.60 0.75; In 3.16 -0.15 0.17; In -1.05 -0.34 -2.98; O 2.55 1.78 -0.72; O -0.94 -1.01 2.89; O 1.59 2.12 2.16; In 1.81 1.11 -2.77", "H's_wavenumbers_cm⁻¹": [3587, 866, 799], "trapped_electrons'_Kohn–Sham_level_eV": {"r²SCAN": 0.02, "HSE06": -0.46, "DD-PBE0": -1.13, "HISS": -0.88, "HSE06, relaxed": -0.63}, "formation_energy_eV": {"r²SCAN": 0.56, "HSE06": 0.32, "DD-PBE0": 0.01, "HISS": 0.18, "HSE06, relaxed": 0.28}, "of_which_the_images'_correction_in_r²SCAN_eV": 0.07, "relaxed_at_+1,_in_r²SCAN_at_the_lower_cutoff": {"over_the_form_given_at_+1_eV": 0.31, "film's_furthest_atom_from_its_first_place_Å": 2.63}}], "level_(+1/−1)_from_the_conduction_edge_eV": {"r²SCAN": 1.03, "HSE06": 0.87, "DD-PBE0": 0.56, "HISS": 0.68, "HSE06, relaxed": 0.83}, "that_level_with_each_form_at_−1_eV": {"searched as H⁻ on metal": {"r²SCAN": 1.48, "HSE06": 1.39, "DD-PBE0": 1.07, "HISS": 1.13, "HSE06, relaxed": 1.36}, "searched as a hydroxyl beside two trapped electrons": {"r²SCAN": 1.03, "HSE06": 0.87, "DD-PBE0": 0.56, "HISS": 0.68, "HSE06, relaxed": 0.83}}, "that_level_with_the_lower_forms_one_hop_away_eV": {"r²SCAN": 1.0, "HSE06": 0.87, "DD-PBE0": 0.56, "HISS": 0.55, "HSE06, relaxed": 0.83}, "stable_charge_at_the_conduction_edge,_before_any_hop": {"r²SCAN": "+1", "HSE06": "+1", "DD-PBE0": "+1", "HISS": "+1", "HSE06, relaxed": "+1"}, "those_methods_agree_on_it": true, "notes": ["In the first form at −1, the film doesn't go back once the defect is undone, but in r²SCAN stays 0.24 eV over where it began.", "In the second form at −1, in r²SCAN, the highest filled level lies over the conduction edge or within 0.3 eV of it, so in a larger cell the band may take its electrons.", "In the second form at −1, the film doesn't go back once the defect is undone, but in r²SCAN stays 0.51 eV over where it began."], "note_on_the_runs": "A run of rough relaxations has up to four, with the time of all and the steps of the longest.", "run_times": ["rough r²SCAN relaxations of a search, in our DFT code, 32 runs (168 to 169 atoms): 31 to 698 s each on 8 vCPUs (AMD EPYC, Intel Xeon).", "relaxations with a learned potential, and not DFT, 2 runs (169 atoms): 6 to 7 s each on one shared H100.", "r²SCAN relaxation and single point, in our DFT code, 6 runs (168 to 169 atoms): 160 to 1,203 s each on 8 vCPUs (AMD EPYC, Intel Xeon).", "single points in HSE06, DD-PBE0, HISS, with the search for lower states, in our DFT code, 3 runs (168 to 169 atoms): 44 to 57 s each on one H200.", "HSE06 relaxation and single point, in our DFT code, 3 runs (168 to 169 atoms): 22 to 33 s each on one H200.", "r²SCAN force constants by finite differences, in our DFT code, 3 runs (169 atoms): 263 to 1,198 s each on 8 vCPUs (AMD EPYC, Intel Xeon).", "the molecule H₂ in each method, in our DFT code (2 atoms): 44 s on one H200.", "rough r²SCAN relaxations of a search, in our DFT code, 28 runs (168 to 169 atoms): 92 to 1,796 s each on 4 vCPUs (AMD EPYC, Intel Xeon).", "single points in HSE06, DD-PBE0, HISS, with the search for lower states, in our DFT code (169 atoms): 42 s on one H100.", "HSE06 relaxation and single point, in our DFT code (169 atoms): 28 s on one H100.", "single points in r²SCAN, HSE06, DD-PBE0, HISS, with the search for lower states, in our DFT code (168 atoms): 128 s on one H200.", "single points in HSE06, with the search for lower states, in our DFT code (168 atoms): 43 s on one H200."]}